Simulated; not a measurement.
{"formula": "InGa3N4", "space_group": "P-43m", "property": "point defect", "of": {"defect": "N on In's site"}, "method": {"name": "DD-RSH-CAM supercell at one k-point, with the atoms held where r²SCAN left them after a search in PBEsol, and corrected for its size", "program": "VASP 6.6.1, with our DFT code for the band gap and the permittivities, and pydefect 0.10.1 for the correction", "known_error": "This sort of defect wasn't checked systematically, but donors' levels deeper than 0.1 eV were 0.4 eV from measured ones on average, and anion vacancies' 0.2 eV."}, "notes": ["Charges from +2 to 0 were calculated, in a supercell of 72 atoms whose images lie 10.3 Å apart. There, at one mean-value k-point, away from Γ, VASP relaxed eleven defect structures with PBEsol, and then, with r²SCAN, the best at each charge that the defect held. A relaxation stops, often at its first step in the second functional, once it is predicted to gain under 4 meV more in the first or 8 meV in the second, and that gain is counted. One that runs out of steps may have up to 50 meV left. The size correction (after Kumagai and Oba) uses a static permittivity of 11.0.", "Only the nearest neighbours are listed, so longer bonds may be left out.", "The remaining notes are on the crystal's structure and ground state.", "The gap in r²SCAN is typically 20 to 30% too narrow, by our tests."], "caution": "Some of these results are doubtful; see the notes after them.", "structure": {"cell": {"a": 4.623}, "sites": [["In", "1a", 0, 0, 0], ["Ga", "3c", 0, 0.5, 0.5], ["N", "4e", 0.2645, 0.2645, 0.2645]], "relaxed_in": "r²SCAN", "starting_structure": "a calculated one from the Alexandria database"}, "values": {"host_band_gap_eV": 2.39, "stable_charges": [2, 1, 0], "further_charges_may_be_stable": true, "transition_levels": [{"charges": "+2/+1", "above_valence_band_eV": 1.04, "below_conduction_band_eV": 1.35}, {"charges": "+1/0", "above_valence_band_eV": null, "below_conduction_band_eV": null}]}, "ground_state": {"method": "r²SCAN", "program": "our DFT code", "energy_above_hull_meV_per_atom": 55, "magnetic_order": "none"}, "notes_on_the_results": {"notes": ["VASP then ran DD-RSH-CAM on three of the defect's structures and on the perfect cell, with the atoms held. Those are the states that were stable in r²SCAN or might become so, and the hybrid hasn't tested any other charge. The valence-band top is the perfect cell's highest level, moved by r²SCAN's step from its k-point to the true top, and the gap of 2.4 eV is DD-RSH-CAM's by our DFT code. DD-RSH-CAM's share of exact exchange falls from 100% at short range to 16% at long range, which is the inverse of the crystal's electronic permittivity, and is half way between at 0.3 Å.", "As the Fermi level rises through the gap, the defect's charge goes from +2 to +1, then 0. (+2/+1) lies 1.04 eV above the valence-band top and 1.35 eV below the conduction-band bottom. (+1/0) isn't settled: at a charge of 0, a further electron may well be held like the one before it, but this method can't show by how much. It isn't known whether the defect can turn negative.", "Counting from the valence-band top, the study from r²SCAN's energies, in HSE06's gap of 2.1 eV, has (+2/+1) at 0.67 eV; (+1/0) at 2.05 eV. That puts (+2/+1) 1.47 eV and (+1/0) 0.09 eV below HSE06's conduction-band bottom.", "At a charge of +2, it has 4 N at 1.54 to 1.58 Å, where In had 4 N at 2.12 Å. At a charge of +1, with one unpaired electron and 80% of the atoms' spin on two N, it has 3 N at 1.48 Å, where In had 4 N at 2.12 Å (of which 1 N is now 2.45 Å away), and lies 0.3 Å off the site.", "These further numbers aren't settled. By DD-RSH-CAM's own states, at +2, +1 and 0, (+1/0) lies 0.02 eV inside the conduction band."]}, "run_times": {"this_property": ["Our DFT code, r²SCAN DFPT permittivity and Born charges with their ground state (8 atoms, 256 k-points, further k-points of its own for the field's response): 35 s on 4 vCPUs (AMD EPYC).", "Our DFT code, RPA@r²SCAN dielectric matrix at one q-point with its ground state (8 atoms, 4 k-points, 887 empty bands, 150 eV screening cutoff): 12 s on 4 vCPUs (Intel Xeon).", "Our DFT code, DD-RSH-CAM single point (8 atoms, 128 k-points): 10 s on 16 vCPUs (AMD EPYC).", "Our DFT code, r²SCAN single point (8 atoms, 5×5×5 k-mesh): 5 s on 4 vCPUs (Intel Xeon Platinum 8375C).", "Our DFT code, HSE06 single point (8 atoms, 128 k-points): 11 s on 16 vCPUs (AMD EPYC).", "Our DFT code, r²SCAN single point with band energies (8 atoms, 256 k-points, bands at 4 k-points): 3 s on 4 vCPUs (Intel Xeon 6975P-C).", "Our DFT code, r²SCAN DFPT Γ-point phonons, permittivity and Born charges with their ground state (8 atoms, 256 k-points, further k-points of its own for the field's response): 55 s on 4 vCPUs (Intel Xeon 6975P-C).", "pydefect, finite-size charge corrections, 10 runs: 2 s each on 4 vCPUs (AMD EPYC), summing to 20 s.", "Its runs, timed or not, include those on the perfect crystal, and the semilocal search for the defect's structures."]}}